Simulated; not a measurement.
{"formula": "AgPt(SO4)2", "space_group": "C2/m", "property": "altermagnetism and spin splitting", "method": {"name": "r²SCAN", "program": "dft", "known_error": "Its classing of a given order agreed with a second analysis for all 137 antiferromagnets in our tests, so it is as sure as the calculated order and structure."}, "notes": ["In the calculated order, spins are opposed in all of the Pt–Pt pairs at 4.92 Å and in none at 5.12 Å. The real crystal's pattern can be another.", "The values leave out spin–orbit coupling.", "The remaining notes are on the crystal's structure and ground state.", "The magnetic orders were compared without spin–orbit coupling, which is strong on Pt, and can change which is lowest.", "r²SCAN can choose the wrong magnetic order, or give one to a crystal that really has none."], "caution": "The crystal's structure or ground state is in some doubt; see the notes after the results.", "values": {"is_altermagnet": false, "largest_spin_moment_within_a_sphere_μB": 0.54}, "structure": {"cell": {"a": 8.401, "b": 5.118, "c": 7.344, "beta": 92.7}, "sites": [["Ag", "2a", 0, 0, 0], ["Pt", "2c", 0, 0, 0.5], ["S", "4i", 0.3643, 0, 0.2839], ["O", "4i", 0.2816, 0, 0.1075], ["O", "4i", 0.2702, 0, 0.4447], ["O", "8j", 0.0253, 0.2611, 0.7091]], "relaxed_in": "r²SCAN", "starting_structure": "a calculated one, made by putting other elements into a structure from the Materials Project or the Crystallography Open Database and relaxing it with the learned potential PET-OMat"}, "ground_state": {"method": "r²SCAN", "program": "dft", "energy_above_hull_meV_per_atom": 22, "magnetic_order": "antiferromagnetic"}, "notes_on_the_results": {"notes": ["It isn't an altermagnet, since a translation takes one spin's atoms to the other's, which makes the two spins' bands the same at every k-point. None of the orders that were searched is one.", "The remaining notes are on the crystal's structure and ground state.", "Without a U, the gap in r²SCAN of a compound with moments on an open d shell can be several times too narrow."]}}